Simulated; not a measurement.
{"series": "A free film of tetragonal (P4₂/nmc) Hf0.5Zr0.5O2 with (101) faces, 6 layers of cations thick, at its crystal's own lattice, bare, doped with 1 × (1 Si for Hf) in the cell", "what_changes": "the cell, in which a larger one dilutes the dopants", "about": "These values are gathered from the members' own records, and the series may have further members that aren't given here. A pair of members is compared in the methods that have both. The methods disagree on it if two put it in opposite orders, each by more than any stated margin, and it's otherwise too close to tell if one is within that margin. Signs are counted likewise. A percentage is null where the mean size is within the margin. Agreement between methods doesn't show that they're right.", "quantities": [{"quantity": "the segregation energy from the middle to the top layer, in eV for each atom of the first-named dopant", "methods_and_checks": ["Single points, in VASP unless another code is named, on r²SCAN+rVV10 structures that the learned potential PET-MAD searched, at 0 K with static nuclei. One-shot HSE06 is HSE06's energy and levels on r²SCAN+rVV10's orbitals, without self-consistency. Each member is in the lowest form that was found to keep its phase and its dopants' depth, and their sites in those needn't be alike. r²SCAN+rVV10's segregation energies, against 4 estimated from annealed surfaces (Y in ZrO2 and Al2O3, Ca in MgO and Mg in Al2O3): 143% off on average (our mark is 50%), and 3 are too large in size; 4 of 4 have the right sign. This missed our marks. Their trends across dopants, and the solution energies, are unchecked. A search with twice the effort, from another seed, found a lower form, by over 0.05 eV a cell, in 3 of 35 of the dopants' depths that keep their phase. The largest gain was 1.05 eV a cell, or 70% of their mean solution energy."], "members": [{"member": "1×1", "note": "Its record lists doubts.", "r²SCAN+rVV10": -0.179, "r²SCAN": -0.289, "PBEsol": -0.201, "LDA": -0.017, "one-shot HSE06": -0.487}, {"member": "1×2", "r²SCAN+rVV10": -0.24, "r²SCAN": -0.289, "PBEsol": -0.145, "LDA": 0.044, "one-shot HSE06": -0.285}], "agreement": {"margin": 0.03, "all methods": {"on_each_member's_sign": {"agree": 0, "disagree": 1, "too_close_to_tell": 1}, "on_each_pair's_order": {"agree": 0, "disagree": 1}}, "r²SCAN against r²SCAN+rVV10": {"on_each_member's_sign": {"agree": 2, "disagree": 0}, "on_each_pair's_order": {"agree": 0, "disagree": 0, "too_close_to_tell": 1}, "mean_difference": -0.0795, "mean_absolute_difference_as_percent_of_the_mean_size": 37.9, "mean_absolute_difference_in_changes_between_members_as_percent_of_their_mean_size": 100.0}, "PBEsol against r²SCAN+rVV10": {"on_each_member's_sign": {"agree": 2, "disagree": 0}, "on_each_pair's_order": {"agree": 0, "disagree": 1}, "mean_difference": 0.0365, "mean_absolute_difference_as_percent_of_the_mean_size": 27.9, "mean_absolute_difference_in_changes_between_members_as_percent_of_their_mean_size": 191.8}, "LDA against r²SCAN+rVV10": {"on_each_member's_sign": {"agree": 0, "disagree": 1, "too_close_to_tell": 1}, "on_each_pair's_order": {"agree": 0, "disagree": 1}, "mean_difference": 0.223, "mean_absolute_difference_as_percent_of_the_mean_size": 106.4, "mean_absolute_difference_in_changes_between_members_as_percent_of_their_mean_size": 200.0}, "one-shot HSE06 against r²SCAN+rVV10": {"on_each_member's_sign": {"agree": 2, "disagree": 0}, "on_each_pair's_order": {"agree": 0, "disagree": 1}, "mean_difference": -0.176, "mean_absolute_difference_as_percent_of_the_mean_size": 84.2, "mean_absolute_difference_in_changes_between_members_as_percent_of_their_mean_size": 431.1}}}, {"quantity": "the segregation energy from the middle to the second layer, in eV for each atom of the first-named dopant", "methods_and_checks": ["Single points, in VASP unless another code is named, on r²SCAN+rVV10 structures that the learned potential PET-MAD searched, at 0 K with static nuclei. One-shot HSE06 is HSE06's energy and levels on r²SCAN+rVV10's orbitals, without self-consistency. Each member is in the lowest form that was found to keep its phase and its dopants' depth, and their sites in those needn't be alike. r²SCAN+rVV10's segregation energies, against 4 estimated from annealed surfaces (Y in ZrO2 and Al2O3, Ca in MgO and Mg in Al2O3): 143% off on average (our mark is 50%), and 3 are too large in size; 4 of 4 have the right sign. This missed our marks. Their trends across dopants, and the solution energies, are unchecked. A search with twice the effort, from another seed, found a lower form, by over 0.05 eV a cell, in 3 of 35 of the dopants' depths that keep their phase. The largest gain was 1.05 eV a cell, or 70% of their mean solution energy."], "members": [{"member": "1×1", "note": "Its record lists doubts.", "r²SCAN+rVV10": -0.04, "r²SCAN": -0.086, "PBEsol": -0.069, "LDA": 0.008, "one-shot HSE06": -0.171}, {"member": "1×2", "r²SCAN+rVV10": -0.139, "r²SCAN": -0.17, "PBEsol": -0.102, "LDA": 0.019, "one-shot HSE06": -0.154}], "agreement": {"margin": 0.03, "all methods": {"on_each_member's_sign": {"agree": 0, "disagree": 0, "too_close_to_tell": 2}, "on_each_pair's_order": {"agree": 0, "disagree": 0, "too_close_to_tell": 1}}, "r²SCAN against r²SCAN+rVV10": {"on_each_member's_sign": {"agree": 2, "disagree": 0}, "on_each_pair's_order": {"agree": 1, "disagree": 0}, "mean_difference": -0.0385, "mean_absolute_difference_as_percent_of_the_mean_size": 43.0, "mean_absolute_difference_in_changes_between_members_as_percent_of_their_mean_size": 15.2}, "PBEsol against r²SCAN+rVV10": {"on_each_member's_sign": {"agree": 2, "disagree": 0}, "on_each_pair's_order": {"agree": 1, "disagree": 0}, "mean_difference": 0.004, "mean_absolute_difference_as_percent_of_the_mean_size": 36.9, "mean_absolute_difference_in_changes_between_members_as_percent_of_their_mean_size": 66.7}, "LDA against r²SCAN+rVV10": {"on_each_member's_sign": {"agree": 0, "disagree": 0, "too_close_to_tell": 2}, "on_each_pair's_order": {"agree": 0, "disagree": 0, "too_close_to_tell": 1}, "mean_difference": 0.103, "mean_absolute_difference_as_percent_of_the_mean_size": 115.1, "mean_absolute_difference_in_changes_between_members_as_percent_of_their_mean_size": 111.1}, "one-shot HSE06 against r²SCAN+rVV10": {"on_each_member's_sign": {"agree": 2, "disagree": 0}, "on_each_pair's_order": {"agree": 0, "disagree": 0, "too_close_to_tell": 1}, "mean_difference": -0.073, "mean_absolute_difference_as_percent_of_the_mean_size": 81.6, "mean_absolute_difference_in_changes_between_members_as_percent_of_their_mean_size": 117.2}}}, {"quantity": "the segregation energy from the second to the top layer, in eV for each atom of the first-named dopant", "methods_and_checks": ["Single points, in VASP unless another code is named, on r²SCAN+rVV10 structures that the learned potential PET-MAD searched, at 0 K with static nuclei. One-shot HSE06 is HSE06's energy and levels on r²SCAN+rVV10's orbitals, without self-consistency. Each member is in the lowest form that was found to keep its phase and its dopants' depth, and their sites in those needn't be alike. r²SCAN+rVV10's segregation energies, against 4 estimated from annealed surfaces (Y in ZrO2 and Al2O3, Ca in MgO and Mg in Al2O3): 143% off on average (our mark is 50%), and 3 are too large in size; 4 of 4 have the right sign. This missed our marks. Their trends across dopants, and the solution energies, are unchecked. A search with twice the effort, from another seed, found a lower form, by over 0.05 eV a cell, in 3 of 35 of the dopants' depths that keep their phase. The largest gain was 1.05 eV a cell, or 70% of their mean solution energy."], "members": [{"member": "1×1", "note": "Its record lists doubts.", "r²SCAN+rVV10": -0.14, "r²SCAN": -0.202, "PBEsol": -0.132, "LDA": -0.025, "one-shot HSE06": -0.316}, {"member": "1×2", "r²SCAN+rVV10": -0.1, "r²SCAN": -0.119, "PBEsol": -0.043, "LDA": 0.026, "one-shot HSE06": -0.131}], "agreement": {"margin": 0.03, "all methods": {"on_each_member's_sign": {"agree": 0, "disagree": 0, "too_close_to_tell": 2}, "on_each_pair's_order": {"agree": 1, "disagree": 0}}, "r²SCAN against r²SCAN+rVV10": {"on_each_member's_sign": {"agree": 2, "disagree": 0}, "on_each_pair's_order": {"agree": 1, "disagree": 0}, "mean_difference": -0.0405, "mean_absolute_difference_as_percent_of_the_mean_size": 33.7, "mean_absolute_difference_in_changes_between_members_as_percent_of_their_mean_size": 107.5}, "PBEsol against r²SCAN+rVV10": {"on_each_member's_sign": {"agree": 2, "disagree": 0}, "on_each_pair's_order": {"agree": 1, "disagree": 0}, "mean_difference": 0.0325, "mean_absolute_difference_as_percent_of_the_mean_size": 27.1, "mean_absolute_difference_in_changes_between_members_as_percent_of_their_mean_size": 122.5}, "LDA against r²SCAN+rVV10": {"on_each_member's_sign": {"agree": 0, "disagree": 0, "too_close_to_tell": 2}, "on_each_pair's_order": {"agree": 1, "disagree": 0}, "mean_difference": 0.121, "mean_absolute_difference_as_percent_of_the_mean_size": 100.4, "mean_absolute_difference_in_changes_between_members_as_percent_of_their_mean_size": 27.5}, "one-shot HSE06 against r²SCAN+rVV10": {"on_each_member's_sign": {"agree": 2, "disagree": 0}, "on_each_pair's_order": {"agree": 1, "disagree": 0}, "mean_difference": -0.103, "mean_absolute_difference_as_percent_of_the_mean_size": 86.2, "mean_absolute_difference_in_changes_between_members_as_percent_of_their_mean_size": 362.5}}}, {"quantity": "the solution energy in the middle, against the dopants' and the host's own compounds, in eV for each atom of the first-named dopant", "methods_and_checks": ["Single points, in VASP unless another code is named, on r²SCAN+rVV10 structures that the learned potential PET-MAD searched, at 0 K with static nuclei. One-shot HSE06 is HSE06's energy and levels on r²SCAN+rVV10's orbitals, without self-consistency. Each member is in the lowest form that was found to keep its phase and its dopants' depth, and their sites in those needn't be alike. r²SCAN+rVV10's segregation energies, against 4 estimated from annealed surfaces (Y in ZrO2 and Al2O3, Ca in MgO and Mg in Al2O3): 143% off on average (our mark is 50%), and 3 are too large in size; 4 of 4 have the right sign. This missed our marks. Their trends across dopants, and the solution energies, are unchecked. A search with twice the effort, from another seed, found a lower form, by over 0.05 eV a cell, in 3 of 35 of the dopants' depths that keep their phase. The largest gain was 1.05 eV a cell, or 70% of their mean solution energy."], "members": [{"member": "1×1", "note": "Its record lists doubts.", "r²SCAN+rVV10": 0.725, "r²SCAN": 0.821, "PBEsol": 0.674, "LDA": 0.581, "one-shot HSE06": 0.98}, {"member": "1×2", "r²SCAN+rVV10": 0.68, "r²SCAN": 0.775, "PBEsol": 0.655, "LDA": 0.564, "one-shot HSE06": 0.93}], "agreement": {"margin": 0.03, "all methods": {"on_each_member's_sign": {"agree": 2, "disagree": 0}, "on_each_pair's_order": {"agree": 0, "disagree": 0, "too_close_to_tell": 1}}, "r²SCAN against r²SCAN+rVV10": {"on_each_member's_sign": {"agree": 2, "disagree": 0}, "on_each_pair's_order": {"agree": 1, "disagree": 0}, "mean_difference": 0.0955, "mean_absolute_difference_as_percent_of_the_mean_size": 13.6, "mean_absolute_difference_in_changes_between_members_as_percent_of_their_mean_size": 2.2}, "PBEsol against r²SCAN+rVV10": {"on_each_member's_sign": {"agree": 2, "disagree": 0}, "on_each_pair's_order": {"agree": 0, "disagree": 0, "too_close_to_tell": 1}, "mean_difference": -0.038, "mean_absolute_difference_as_percent_of_the_mean_size": 5.4, "mean_absolute_difference_in_changes_between_members_as_percent_of_their_mean_size": 57.8}, "LDA against r²SCAN+rVV10": {"on_each_member's_sign": {"agree": 2, "disagree": 0}, "on_each_pair's_order": {"agree": 0, "disagree": 0, "too_close_to_tell": 1}, "mean_difference": -0.13, "mean_absolute_difference_as_percent_of_the_mean_size": 18.5, "mean_absolute_difference_in_changes_between_members_as_percent_of_their_mean_size": 62.2}, "one-shot HSE06 against r²SCAN+rVV10": {"on_each_member's_sign": {"agree": 2, "disagree": 0}, "on_each_pair's_order": {"agree": 1, "disagree": 0}, "mean_difference": 0.253, "mean_absolute_difference_as_percent_of_the_mean_size": 35.9, "mean_absolute_difference_in_changes_between_members_as_percent_of_their_mean_size": 11.1}}}, {"quantity": "the solution energy in the top layer, against the dopants' and the host's own compounds, in eV for each atom of the first-named dopant", "methods_and_checks": ["Single points, in VASP unless another code is named, on r²SCAN+rVV10 structures that the learned potential PET-MAD searched, at 0 K with static nuclei. One-shot HSE06 is HSE06's energy and levels on r²SCAN+rVV10's orbitals, without self-consistency. Each member is in the lowest form that was found to keep its phase and its dopants' depth, and their sites in those needn't be alike. r²SCAN+rVV10's segregation energies, against 4 estimated from annealed surfaces (Y in ZrO2 and Al2O3, Ca in MgO and Mg in Al2O3): 143% off on average (our mark is 50%), and 3 are too large in size; 4 of 4 have the right sign. This missed our marks. Their trends across dopants, and the solution energies, are unchecked. A search with twice the effort, from another seed, found a lower form, by over 0.05 eV a cell, in 3 of 35 of the dopants' depths that keep their phase. The largest gain was 1.05 eV a cell, or 70% of their mean solution energy."], "members": [{"member": "1×1", "note": "Its record lists doubts.", "r²SCAN+rVV10": 0.546, "r²SCAN": 0.532, "PBEsol": 0.474, "LDA": 0.564, "one-shot HSE06": 0.494}, {"member": "1×2", "r²SCAN+rVV10": 0.441, "r²SCAN": 0.486, "PBEsol": 0.51, "LDA": 0.609, "one-shot HSE06": 0.645}], "agreement": {"margin": 0.03, "all methods": {"on_each_member's_sign": {"agree": 2, "disagree": 0}, "on_each_pair's_order": {"agree": 0, "disagree": 1}}, "r²SCAN against r²SCAN+rVV10": {"on_each_member's_sign": {"agree": 2, "disagree": 0}, "on_each_pair's_order": {"agree": 1, "disagree": 0}, "mean_difference": 0.0155, "mean_absolute_difference_as_percent_of_the_mean_size": 6.0, "mean_absolute_difference_in_changes_between_members_as_percent_of_their_mean_size": 56.2}, "PBEsol against r²SCAN+rVV10": {"on_each_member's_sign": {"agree": 2, "disagree": 0}, "on_each_pair's_order": {"agree": 0, "disagree": 1}, "mean_difference": -0.0015, "mean_absolute_difference_as_percent_of_the_mean_size": 14.3, "mean_absolute_difference_in_changes_between_members_as_percent_of_their_mean_size": 134.3}, "LDA against r²SCAN+rVV10": {"on_each_member's_sign": {"agree": 2, "disagree": 0}, "on_each_pair's_order": {"agree": 0, "disagree": 1}, "mean_difference": 0.093, "mean_absolute_difference_as_percent_of_the_mean_size": 18.8, "mean_absolute_difference_in_changes_between_members_as_percent_of_their_mean_size": 142.9}, "one-shot HSE06 against r²SCAN+rVV10": {"on_each_member's_sign": {"agree": 2, "disagree": 0}, "on_each_pair's_order": {"agree": 0, "disagree": 1}, "mean_difference": 0.076, "mean_absolute_difference_as_percent_of_the_mean_size": 25.9, "mean_absolute_difference_in_changes_between_members_as_percent_of_their_mean_size": 243.8}}}, {"quantity": "the change in the top's vacuum level over the bottom's, with the dopants in the top layer, in eV", "methods_and_checks": ["Single points, in VASP unless another code is named, on r²SCAN+rVV10 structures that the learned potential PET-MAD searched, at 0 K with static nuclei. One-shot HSE06 is HSE06's energy and levels on r²SCAN+rVV10's orbitals, without self-consistency. Each member is in the lowest form that was found to keep its phase and its dopants' depth, and their sites in those needn't be alike. It hasn't been checked against measurements. A search with twice the effort, from another seed, found a lower form, by over 0.05 eV a cell, in 3 of 35 of the dopants' depths that keep their phase. The largest gain was 1.05 eV a cell, or 70% of their mean solution energy. A doped film often has several nearly tied forms, and which is lowest can change the vacuum's step by 1 eV, or as much as its whole size."], "members": [{"member": "1×1", "note": "Its record lists doubts.", "r²SCAN+rVV10": 0.11, "r²SCAN": 0.12, "PBEsol": 0.11, "LDA": 0.09}, {"member": "1×2", "r²SCAN+rVV10": 0.32, "r²SCAN": 0.33, "PBEsol": 0.29, "LDA": 0.28}], "agreement": {"margin": 0.05, "all methods": {"on_each_member's_sign": {"agree": 2, "disagree": 0}, "on_each_pair's_order": {"agree": 1, "disagree": 0}}, "r²SCAN against r²SCAN+rVV10": {"on_each_member's_sign": {"agree": 2, "disagree": 0}, "on_each_pair's_order": {"agree": 1, "disagree": 0}, "mean_difference": 0.01, "mean_absolute_difference_as_percent_of_the_mean_size": 4.7, "mean_absolute_difference_in_changes_between_members_as_percent_of_their_mean_size": 0.0}, "PBEsol against r²SCAN+rVV10": {"on_each_member's_sign": {"agree": 2, "disagree": 0}, "on_each_pair's_order": {"agree": 1, "disagree": 0}, "mean_difference": -0.015, "mean_absolute_difference_as_percent_of_the_mean_size": 7.0, "mean_absolute_difference_in_changes_between_members_as_percent_of_their_mean_size": 14.3}, "LDA against r²SCAN+rVV10": {"on_each_member's_sign": {"agree": 2, "disagree": 0}, "on_each_pair's_order": {"agree": 1, "disagree": 0}, "mean_difference": -0.03, "mean_absolute_difference_as_percent_of_the_mean_size": 14.0, "mean_absolute_difference_in_changes_between_members_as_percent_of_their_mean_size": 9.5}}}]}